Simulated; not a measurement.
{"formula": "Ga2AsP", "space_group": "I-42d", "property": "core-level shift in X-ray photoemission", "of": {"line": "Ga 2p", "reference": "gallium, in space group 64"}, "method": {"name": "r²SCAN without spin–orbit coupling, with a core electron taken out of one atom in a supercell of 64 atoms, and the valence electrons relaxed (ΔSCF). Our own script subtracts the reference crystal's result", "program": "VASP 6.6.1, with our DFT code and pydefect 0.10.1 for a charged supercell's images", "known_error": "In our tests on 31 lines of mostly covalent crystals with a gap and no oxygen or halogen, it missed the measured shifts by 0.3 eV on average, usually too high, and by about 0.9 in diamond, AlN and ZnS, while in ionic oxides most shifts were about 1 eV too high."}, "notes": ["The hole leaves the supercell charged. The screening part includes a correction of +0.18 eV for its periodic images, with the electrons' permittivity of 10.3 that our DFT code gives in r²SCAN.", "Counted from the valence band's top, as the known error's measurements of such crystals are too, a shift tells as much of that top as of the atom's charge. Counted from the Fermi level, as most spectra are, the line would lie higher by up to that top's real distance from the conduction band. The top is r²SCAN's, whose error differs between kinds of state, so a small shift between two crystals with unlike tops may be the functional's.", "A positive shift is a higher binding energy than the reference's. The initial-state part is from the level's depth in the ground state, and the screening part is positive where the hole is screened less well than in the reference. Satellites, vibrations and surfaces are left out.", "The level's depth is from the crystal's own cell, and the screening part from two runs of the supercell with the same settings, with the hole and without. There the hole's atom is a species of its own, and the others may have softer PAW files.", "The reference was calculated at its measured structure.", "The remaining notes are on the crystal's structure and ground state.", "The gap in r²SCAN is typically 20 to 30% too narrow, by our tests."], "structure": {"cell": {"a": 5.558, "c": 11.104}, "sites": [["Ga", "8d", 0.2621, 0.25, 0.125], ["As", "4a", 0, 0, 0], ["P", "4b", 0, 0, 0.5]], "relaxed_in": "r²SCAN", "starting_structure": "a calculated one from the Alexandria database"}, "values": {"binding_energy_from_the_valence_band_top_eV": 1116.58, "binding_energy_shift_eV": 0.18, "initial_state_part_eV": -0.44, "screening_part_eV": 0.62, "counted_from": "the valence band's top", "reference_counted_from": "the Fermi level"}, "ground_state": {"method": "r²SCAN", "program": "our DFT code", "energy_above_hull_meV_per_atom": 3, "magnetic_order": "none"}, "notes_on_the_results": {"notes": ["The remaining notes are on the crystal's structure and ground state.", "An estimate puts this formula's other structure higher. It rests on a stored DFT result in our DFT code's r²SCAN+rVV10, shifted by a fit to the scale of our DFT code's r²SCAN. Only the shift depends on a structure that a learned potential relaxed."]}, "run_times": {"this_property": ["Our DFT code, r²SCAN DFPT permittivity and Born charges with their ground state (8 atoms, 147 k-points, 8×8×8 k-mesh for the density and further k-points of its own for the field's response): 41 s on 16 vCPUs (AMD EPYC).", "pydefect, image-charge correction: 2 s on 4 vCPUs (AMD EPYC).", "Its runs, timed or not, include those on its reference."]}}